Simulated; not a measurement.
{"formula": "SrGeF6", "space_group": "R-3", "property": "surface energy and band edges", "of": {"face": "(1 0 -1 1)", "termination": "half a plane of Sr, with F at 0.64 Å beneath it as cut"}, "method": {"name": "r²SCAN on a slab", "program": "dft"}, "notes": ["The cut leaves half of one plane on each side, and a face that ends in a whole plane can have very different values.", "The cut breaks 11.0 Sr–F (2.44 Å) bonds per nm², for the two new faces together.", "The slab is bare and stoichiometric. A learned potential (PET-OMat) chose its cut and starting positions, from which r²SCAN relaxed it, with its middle held.", "The remaining notes are on the crystal's structure and ground state.", "The gap of a halide in r²SCAN is typically 25 to 35% too narrow, by our tests."], "caution": "Some of these results are doubtful; see the notes after them.", "structure": {"cell": {"a": 5.307, "c": 14.743}, "sites": [["Sr", "3a", 0, 0, 0], ["Ge", "3b", 0, 0, 0.5], ["F", "18f", -0.0139, 0.2689, 0.571]], "relaxed_in": "r²SCAN", "starting_structure": "a calculated one, made by putting other elements into a structure from the Materials Project or the Crystallography Open Database and relaxing it with the learned potential PET-OMat", "slab": {"atoms": 48, "thickness_A": 13.2, "surface_cell": {"a": 5.31, "b": 10.3, "gamma": 90.0}}}, "values": {"surface_energy_J_per_m2": null, "ionisation_energy_eV": null, "electron_affinity_eV": null}, "ground_state": {"method": "r²SCAN", "program": "dft", "energy_above_hull_meV_per_atom": 23, "magnetic_order": "none"}, "notes_on_the_results": {"notes": ["More than 3.5 Å below the face, neighbouring atoms move 0.6 Å against each other as the slab relaxes, so it may no longer be a piece of this crystal. So its figures are unreliable, and none is given as a value.", "The remaining notes are on the crystal's structure and ground state.", "The crystal lies 23 meV per atom above another structure of this formula, one built by analogy with a form of BaGeF₆, in space group R-3m."], "on_the_method": {"known_error": "None applies, since it gives no value."}}, "run_times": {"this_property": ["The learned potential PET-OMat, first guess at the structure, which DFT may not use (8 atoms): 8 s on 4 vCPUs (Intel Xeon).", "The learned potential PET-OMat, screening and relaxations of candidate slabs, 3 runs (at most 128 atoms): from 1.7 min (1 face) to 14 min (15 faces) on 16 vCPUs, summing to 18 min.", "r²SCAN relaxation in a fixed cell, 4 runs (cell with vacuum): from 24 s (24 atoms, 12 k-points, 7 steps) to 38 s (48 atoms, 8 k-points, 7 steps) on 16 vCPUs, summing to 2.0 min.", "r²SCAN single point, 4 runs (cell with vacuum): from 10 s (24 atoms, 16 k-points) to 17 s (40 atoms, 16 k-points) on 16 vCPUs, summing to 53 s.", "r²SCAN single point, 4 runs: from 11 s (8 atoms, 112 k-points) to 23 s (24 atoms, 9 k-points, cell with vacuum) on 4 vCPUs (Intel Xeon), summing to 68 s.", "r²SCAN single point with band energies (40 atoms, 16 k-points, bands at 38 k-points, cell with vacuum): 48 s on 16 vCPUs (Intel Xeon).", "r²SCAN single point with band energies, 2 runs (8 atoms, bands at 1 k-point): 6 s (50 k-points) and 6 s (4×4×4 k-mesh) on 4 vCPUs (Intel Xeon).", "HSE06 single point with band energies (8 atoms, 50 k-points, bands at 1 k-point): 4 s on 16 vCPUs (AMD EPYC).", "HSE06 single point (24 atoms, 9 k-points, cell with vacuum): 18 s on 16 vCPUs (AMD EPYC).", "Together these used 5.9 vCPU-hours.", "These runs were for 3 cuts of its faces together."]}}